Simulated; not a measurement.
{"formula": "Sr2Rh3Ge5", "space_group": "Ibam", "property": "optical response and colour of a metal", "method": {"name": "r²SCAN", "program": "dft", "known_error": "In our tests on 21 metals, its reflectance near 633 nm missed the measured one by 4 percentage points in the median, but by 19 to 28 in copper, TiN and AuAl₂, and in an earlier test by 38 in VN."}, "notes": ["The spectrum is that of independent particles, without local fields or spin–orbit coupling. The free electrons' damping isn't calculated, but taken as 0.1 eV. The transitions between bands are smeared by 0.1 eV, and their lifetimes, which would smooth peaks and dips, are left out.", "A reflectance is a flat surface's at normal incidence, and the colour is that of its mirror reflection in daylight. They and ε are means over polarisations. The film is free-standing and has that mean ε, and the sunlight is AM1.5G. The sphere is far smaller than the wavelength, and a value for a range is a mean over photon energy.", "The lowest plasmon is taken as the first energy at which ε₁ rises through zero with an ε₂ under 2, or under 5 if that zero is sharp. The strongest peak of energy loss can lie far higher. Over 8 eV ε₁ often grazes zero, so the plasmon can be many eV wide, and another zero could have counted. Its energy hasn't been tested against measurement."], "values": {"unscreened_plasma_energy_of_free_electrons_eV": 2.57, "least_unscreened_plasma_energy_over_polarisations_eV": 2.41, "polarisation_of_plasmon_and_onset": "along b", "lowest_plasmon_eV": 15.61, "interband_onset_eV": null, "reflectance_percent": {"450 nm": 43, "550 nm": 50, "633 nm": 51, "650 nm": 52}, "permittivity_at_633_nm": {"ε1": -0.8, "ε2": 16}, "interband_ε2": {"0.5 eV": 91, "0.75 eV": 43, "1 eV": 28, "1.25 eV": 23, "1.5 eV": 21, "2 eV": 16, "3 eV": 9.9, "5 eV": 8.4}, "plasmonic_quality_−ε1/ε2_at_633_nm": 0.05, "colour_CIELAB": {"L*": 75, "a*": 0, "b*": 7, "C*": 7}, "sunlight_absorbed_by_an_opaque_piece_percent": 45, "daylight_through_a_10_nm_film_percent": 31, "width_of_hyperbolic_range_eV": 0.0, "absorption_of_a_small_sphere_in_water_um2_per_um3": {"400 to 700 nm": 20, "700 to 1350 nm": 6.6}, "mean_interband_ε2_from_800_to_2500_nm": 36}, "structure": {"cell": {"a": 10.169, "b": 12.495, "c": 5.949}, "sites": [["Sr", "8j", 0.2313, 0.3651, 0], ["Rh", "4a", 0, 0, 0.25], ["Rh", "8j", 0.0997, 0.6394, 0], ["Ge", "4b", 0.5, 0, 0.25], ["Ge", "8g", 0, 0.2184, 0.25], ["Ge", "8j", 0.1608, 0.0991, 0]], "relaxed_in": "r²SCAN", "starting_structure": "a calculated one from the Alexandria database"}, "ground_state": {"method": "r²SCAN", "program": "dft", "energy_above_hull_meV_per_atom": 48, "magnetic_order": "none"}, "notes_on_the_results": {"notes": ["The free electrons' plasma energy is 2.57 eV (2.4 along a, 2.8 along b and 2.4 along c). The plasmon is given for light polarised along b, where the crystal conducts best. That polarisation's ε₁ first rises through zero at 1.87 eV, but with an ε₂ of 15 that is too damped to count as a plasmon. The lowest zero that is sharp, or has little loss, is the plasmon at 15.61 eV.", "For light polarised along b, the ε₂ of the transitions between bands is already over 1 at 0.3 eV, the lowest energy that is looked at, so no onset is given. A clear window, in which it stays under 1 just above the plasmon, is looked for only where the plasmon lies under 5 eV.", "At 633 nm, by axis, ε is −4.3 + 16i along a, 0.54 + 15i along b and 1.4 + 17i along c. Depending on the polarisation, it reflects 56% along a, 48% along b and 50% along c, a contrast of 7 points by the unrounded values.", "The absorption of a small sphere of it in water has no strong, clear peak between 0.5 and 5 eV, but rises to 54 μm² per μm³ by 5 eV. The sphere's plasmon needs ε₁ near −3.5 and a small ε₂.", "From 2.48 eV to 3.62 eV, ε₁ is negative for one polarisation and positive for another, and that is the widest of several such stretches. But to count as hyperbolic it has to be larger in size than ε₂ in both, and no such range is 0.05 eV wide. Within that stretch it comes nearest at 3.08 eV, where ε is 0.82 + 8.6i along a, 3.8 + 9.5i along b and −2.0 + 11i along c."]}, "run_times": {"this_property": ["r²SCAN single point with independent-particle optics (20 atoms, 192 k-points, 96-point k-mesh for the optics, 302 bands, k·p interpolation between the k-points): 85 s on 16 vCPUs (Intel Xeon)."]}}